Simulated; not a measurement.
{"formula": "MoIrZn2", "space_group": "P4mm", "property": "relaxed structure and formation energy", "method": {"name": "r²SCAN", "program": "dft", "known_error": "On alloys and other crystals with few anions or none in our tests, it missed measured formation enthalpies by 0.05 eV per atom and volumes by 1.5% on average. Its competing phases and elements may have used any of our builds. Put on one zero, their energies agreed within 0.13 meV per atom in nine of ten, but about one magnetic run in fifty ended in another state."}, "notes": ["A learned potential took the relaxation's first steps, and DFT finished it. No distortion of lower symmetry was looked for, except any that an order of spins or orbitals brings, so the crystal may be unstable against one.", "The values with spin–orbit coupling rest on a further run, with no atom moved. All the others leave it out.", "The hull is built from a list of measured and predicted phases of these elements, in the same method. Most of those were relaxed by a learned potential and then loosely by DFT, which in a few left the potential's cell as it was.", "In our tests the cohesive energies of 22 transition metals missed by 0.4 eV per atom on average, and a compound carries its elements' errors in proportion.", "The states at the Fermi level are averaged over about 0.1 eV.", "A label such as Zn1 counts that element's sites, in the structure's order.", "The formation energy is relative to bcc Mo, fcc Ir and hcp Zn.", "Our list of phases has no other structure of this formula, so none was compared."], "structure": {"cell": {"a": 2.854, "c": 6.97}, "sites": [["Mo", "1a", 0, 0, 0], ["Ir", "1b", 0.5, 0.5, 0.2477], ["Zn", "1a", 0, 0, 0.4938], ["Zn", "1b", 0.5, 0.5, 0.7344]], "relaxed_in": "r²SCAN", "before_relaxation": {"source": "a calculated one from the Alexandria database", "space_group": "P4mm", "cell": {"a": 2.879, "c": 7.09}, "sites": [["Mo", "1a", 0, 0, 0], ["Ir", "1b", 0.5, 0.5, 0.2441], ["Zn", "1a", 0, 0, 0.4912], ["Zn", "1b", 0.5, 0.5, 0.7371]]}}, "values": {"formation_energy_eV_per_atom": -0.184, "energy_above_hull_meV_per_atom": 57, "cohesive_energy_eV_per_atom": 4.11, "band_gap_eV": 0.0, "states_at_fermi_level_per_eV_per_atom": 0.36, "unenhanced_sommerfeld_coefficient_mJ_per_K2_per_mol_of_atoms": 0.85, "density_g_per_cm3": 12.25, "volume_Å3_per_atom": 14.2, "magnetic_order": "none", "formation_energy_with_spin_orbit_eV_per_atom": -0.177, "band_gap_with_spin_orbit_eV": 0.0, "states_at_fermi_level_with_spin_orbit_per_eV_per_atom": 0.37, "dimensions_of_bonding": 3, "is_polar": true, "nearest_neighbours_Å": {"Zn–Zn": 2.62, "Ir–Zn": 2.65, "Mo–Ir": 2.66}, "neighbours": {"Mo": "4 Ir at 2.66 Å, 4 Zn at 2.74 Å and 4 Mo at 2.85 Å [cuboctahedron]", "Ir": "4 Zn at 2.65 Å, 4 Mo at 2.66 Å and 4 Ir at 2.85 Å [cuboctahedron]", "Zn1": "8 Zn (4 at 2.62 and 4 at 2.85 Å) and 4 Ir at 2.65 Å [cuboctahedron]", "Zn2": "8 Zn (4 at 2.62 and 4 at 2.85 Å) and 4 Mo at 2.74 Å [cuboctahedron]"}, "lowest_mixture_of_other_formulas": [{"formula": "IrZn4", "space_group": "C2/c", "share_of_atoms": 0.625, "formation_energy_eV_per_atom": -0.25, "structure_is_by_analogy": true}, {"formula": "MoIr", "space_group": "Pmma", "share_of_atoms": 0.25, "formation_energy_eV_per_atom": -0.34, "structure_is_from": "the Materials Project"}, {"formula": "Mo", "share_of_atoms": 0.125}], "energy_above_that_mixture_meV_per_atom": 57}, "notes_on_the_results": {"notes": ["No lower state came from starting with parallel or opposed spins."]}, "run_times": {"relaxation_and_ground_state": ["The learned potential PET-MAD, first guess at the structure, which DFT may not use (4 atoms): 13 s on 4 vCPUs (AMD EPYC).", "r²SCAN single point, 9 runs: from 5 s (4 atoms, 576 k-points, light settings) to 38 s (8 atoms, 288 k-points, spin-polarised, light settings) on 4 vCPUs (Intel Xeon), summing to 2.7 min.", "r²SCAN relaxation (4 atoms, 648 k-points, 6 steps): 11 s on 4 vCPUs (Intel Xeon).", "r²SCAN relaxation (4 atoms, 3,888 k-points, 6 steps): 25 s on 16 vCPUs (Intel Xeon).", "r²SCAN single point with band energies (4 atoms, 768 k-points, bands at 333 k-points): 15 s on 4 vCPUs (Intel Xeon).", "r²SCAN single point with density of states (4 atoms, 2,744 k-points): 30 s on 4 vCPUs (Intel Xeon).", "r²SCAN+SOC single point with density of states (4 atoms, 2,744 k-points): 23 s on 16 vCPUs (Intel Xeon).", "Together these used 28 vCPU-minutes."]}}